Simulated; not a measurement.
{"formula": "Ni3Ge", "space_group": "Pm-3m", "property": "surface energy and work function", "of": {"face": "(1 0 0)", "terminations": ["NiGe, with 2 Ni at 1.77 Å beneath it as cut", "2 Ni, with NiGe at 1.77 Å beneath it as cut"]}, "method": {"name": "r²SCAN on a slab", "program": "dft", "known_error": "In our r²SCAN tests, work functions were 0.2 eV too low on average and up to 0.7 (37 faces of 16 crystals), and five elements' mean surface energies within 21% of measurement; compounds' are untested."}, "notes": ["The slab was started in the crystal's magnetic order, and no other was tried at the face.", "The surface stress is rough: in our test on one face of a metal, it went from 0.8 to 1.9 N/m with the mesh and the thickness.", "The cut breaks 32.1 Ni–Ge (2.50 Å) and 32.1 Ni–Ni (2.50 Å) bonds per nm², for the two new faces together.", "The slab's two sides differ, so its energy and stress are their means, and any pair of numbers is in the order of the terminations.", "The slab is bare and stoichiometric. A learned potential (PET-OMat) chose its cut and starting positions, from which r²SCAN relaxed it, with its middle held. A reconstruction may have been missed, and no other thickness was tried."], "caution": "The crystal's structure or ground state is in some doubt; see the notes after the results.", "values": {"mean_surface_energy_J_per_m2": 2.34, "work_function_eV": [4.49, 4.88], "mean_tensile_surface_stress_averaged_over_directions_N_per_m": 1.6, "outer_atoms_move_out_from_slab_middle_A": [{"Ni": -0.01, "Ge": -0.03}, {"Ni": -0.1}]}, "structure": {"cell": {"a": 3.533}, "sites": [["Ni", "3c", 0, 0.5, 0.5], ["Ge", "1a", 0, 0, 0]], "relaxed_in": "r²SCAN", "starting_structure": "a calculated one from the Materials Project", "slab": {"atoms": 12, "thickness_A": 10.6, "surface_cell": {"a": 3.53, "b": 3.53, "gamma": 90.0}}}, "ground_state": {"method": "r²SCAN", "program": "dft", "energy_above_hull_meV_per_atom": 0, "magnetic_order": "none"}, "notes_on_the_results": {"notes": ["The remaining notes are on the crystal's structure and ground state.", "Learned potentials relaxed some other structures of this formula and put them higher, and DFT didn't calculate them, so one may still be lower."]}, "run_times": {"this_property": ["The learned potential PET-OMat, first guess at the structure, which DFT may not use (4 atoms): 7 s on 4 vCPUs (AMD EPYC).", "The learned potential PET-OMat, screening and relaxations of candidate slabs, 3 runs (at most 96 atoms): from 22 s (1 face) to 1.7 min (8 faces) on 16 vCPUs, summing to 2.8 min.", "r²SCAN relaxation in a fixed cell, 5 runs (spin-polarised, cell with vacuum): from 93 s (12 atoms, 121 k-points, 4 steps) to 14 min (40 atoms, 48 k-points, 4 steps) on 16 vCPUs (AMD EPYC), summing to 31 min.", "r²SCAN single point, 5 runs (spin-polarised): from 78 s (12 atoms, 256 k-points, cell with vacuum) to 13 min (40 atoms, 88 k-points, cell with vacuum) on 16 vCPUs, summing to 28 min.", "r²SCAN single point, 6 runs (4 atoms, spin-polarised): from 5.2 min (4,864 k-points) to 17 min (4,576 k-points) on 4 vCPUs (Intel Xeon), summing to 55 min.", "r²SCAN single point, 2 runs (spin-polarised): 37 s (40 atoms, 88 k-points, cell with vacuum) and 1.8 min (8 atoms, 2,288 k-points) on one H100 GPU.", "Together these used 20 vCPU-hours and 2.4 min of an H100.", "These runs were for 5 cuts of its faces together."]}}